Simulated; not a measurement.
{"subject": "Diffusion of one W adatom on Ta(110) with Ga in a quarter of its top layer", "series": ["Adatoms on Ta(110) with Ga in a quarter of its top layer, in which the adatom changes", "W adatoms on Ta(110), with a solute in a quarter of its top layer, in which the solute changes"], "substrate": "The cell has Ga₄Ta₆₀ and one adatom, in 11.41 × 11.41 Å at 109°, and is 22.5 Å high. It was cut from the bcc crystal (a = 3.294 Å in r²SCAN+rVV10), with close-packed rows along x, and its lowest 32 atoms are held. The added element's arrangement is a chosen model, p(2×2), and wasn't compared with others, such as mixed, clustered or misfitted ones. The clean slab was relaxed in each semilocal method, also from one random shake, which found nothing lower by over 0.02 eV. No other reconstruction was tried, whatever the real face does.", "method": {"r²SCAN+rVV10": "Plane-wave PAW in the DFT code, with a cutoff of 450 eV (the middle of a smooth one), 3 × 3 k-points centred on Γ, Gaussian smearing of 0.15 eV extrapolated to zero, and a dipole correction. Spin is collinear, with a free moment. Each site and saddle is converged to 0.03 eV/Å on DFT's own forces, and each saddle's DFT curvature along its path is negative or nearly zero, unless a doubt says otherwise. Forces had an SCF tolerance of 1e-6 eV an atom, which is looser than the default. Each energy had the default, and the program's search for lower electronic states.", "PBEsol": "Converged in the same way at its own lattice constant (-0.4%), with a cutoff of 420 eV. Its points began at r²SCAN+rVV10's, and it had no search of its own for other sites or paths.", "RPBE": "Converged in the same way at its own lattice constant (+1.4%), with a cutoff of 420 eV. Its points began at r²SCAN+rVV10's, and it had no search of its own for other sites or paths.", "search": "The learned potential PET-MAD-S v1.6.0 and then PET-OMAD-S v1.0.0, corrected to this case's 43 r²SCAN+rVV10 points, proposed the structures. From 13 unlike places it found 3 sites and traced 12 paths between sites, and 2 exchanges with one surface atom, of which DFT followed the lowest if it came within about 0.6 eV of the hops. Every energy here is DFT's, but which sites a saddle joins, and the stability of each point in other directions, rest on that corrected potential.", "left_out": "The energies have no zero-point or thermal part, and no spin–orbit coupling. The cell is neutral, and the surface has no defects but those named."}, "known_errors": ["No measurement on a strained, capped, alloyed or partly covered metal was compared. Against 87 measured barriers on flat faces, mostly of metals, r²SCAN+rVV10's median error is 26% (0.08 eV), more often too high than too low, which misses our mark of 20%. Between cases that share an adatom or a substrate and differ by over 0.1 eV, it has the right order in 169 of 186 pairs, with a mean error of 47% of the mean difference. The measurements have errors too, and those of different laboratories sometimes differ severalfold. On the 67 that all three have, the median errors are 25% in r²SCAN+rVV10, 26% in PBEsol and 19% in RPBE.", "Against 26 measured adsorption energies of metal atoms, nearly all on metals, r²SCAN+rVV10's median error is 26% (0.53 eV; always guessing the measured median gives 15%), and it binds too strongly in 21. That misses our mark of 10%.", "A harder search from other starts, begun on another potential, was made for 24 random cases of this sort. It changed none of 31 barriers by over 0.03 eV, and 2 more had a value in only one of the searches. Rearranged structures are only met by chance, and it met one over 0.1 eV below the usual search's lowest in 1 of those cases. In one its lowest site was 1.6 eV (20%) higher.", "In 15 random cases on flat metals, two more layers with a finer k-mesh and more vacuum changed barriers by a mean of 0.01 eV (2% of their mean size) and at most 0.03 eV, and adsorption energies by a mean of 0.04 eV (1% or less of their mean size) and at most 0.14 eV. In 1 case the larger cell gave no barrier. In one more the two cells' lowest sites were unlike structures, 2.8 eV apart.", "In 11 random cases on flat metals, a wider cell changed barriers by a mean of 0.01 eV (3% of their mean size) and at most 0.07 eV, and adsorption energies by a mean of 0.04 eV (1% of their mean size) and at most 0.11 eV. In one more the two cells' lowest sites were unlike structures, 1.1 eV apart."], "meanings": "An adsorption energy is from the clean slab and the free atom, and is negative where the atom binds. A barrier for hopping is the highest saddle on the lowest route that was found from the adatom's lowest site to a copy of it, less that site's energy. A structure counts as rearranged, and not as a site, if an atom of the slab has left its place, or if the adatom lies over 2 Å below where it would touch the slab from above (by covalent radii). In an exchange the adatom takes a surface atom's place, and that atom becomes the adatom. Its barrier also counts from the lowest site.", "energies_eV": {"barrier for hopping, in the easiest direction": {"r²SCAN+rVV10": 1.548, "PBEsol": 1.534, "RPBE": 1.419}, "barrier for exchange with a surface atom": {"r²SCAN+rVV10": 1.114, "PBEsol": 1.024, "RPBE": 0.951}, "adsorption energy": {"r²SCAN+rVV10": -6.499, "PBEsol": -7.237, "RPBE": -6.026}, "energy after an exchange, from the adatom's lowest site": {"r²SCAN+rVV10": -1.518}}, "agreement_between_methods": ["The barrier for hopping spans 0.129 eV among these 3 methods, or 9% of their mean size.", "The adsorption energy spans 1.211 eV among these 3 methods, or 18% of their mean size.", "Of the easiest hop and exchange, exchange is lower in r²SCAN+rVV10, PBEsol and RPBE.", "They agree on the sign of each energy that more than one of them gives."], "rates_per_second": {"about": "At 25, 100, 250 and 400 °C, for crossing one copy of that saddle from the site that its barrier counts from, by transition-state theory with no tunnelling or recrossing. Every method takes r²SCAN+rVV10's prefactors, which treat the adatom alone, on a held slab, as a quantum harmonic oscillator. The prefactors haven't been checked against measurements, and an error of 0.1 eV in a barrier changes a rate 49-fold at 25 °C and 5.6-fold at 400 °C.", "hopping, in the easiest direction": {"prefactor": "3.5e12, 3.5e12, 3.4e12, 3.4e12 (from vibrations of 3.3, 3.7 and 4.6 THz at the site, and 3.7 and 4.3 THz across the saddle)", "r²SCAN+rVV10": "2.4e-14, 4.3e-9, 4.2e-3, 8.8e0", "PBEsol": "4.1e-14, 6.6e-9, 5.7e-3, 1.1e1", "RPBE": "3.6e-12, 2.4e-7, 7.4e-2, 8.2e1", "fastest_over_slowest": "1.5e2, 55, 17, 9.2"}, "exchange with a surface atom": {"prefactor": "3.5e12, 3.5e12, 3.4e12, 3.4e12 (assumed to be that for hopping in the easiest direction, so these rates may be tenfold off or more)", "r²SCAN+rVV10": "5.1e-7, 3.1e-3, 6.4e1, 1.6e4", "PBEsol": "1.7e-5, 5.1e-2, 4.7e2, 7.4e4", "RPBE": "2.9e-4, 5.0e-1, 2.4e3, 2.6e5", "fastest_over_slowest": "5.7e2, 1.6e2, 37, 17"}}, "routes_in_r²SCAN+rVV10": {"barrier for hopping, in the easiest direction": "Routes of this height span the whole plane. On the corrected potential one of them has 3 moves, of 2.8, 0.7 and 2.6 Å, and advances by (5.7, 0.0) Å.", "barrier for exchange with a surface atom": "On the corrected potential the Ga atom that is pushed out ends 3.5 Å from where the adatom was."}, "sites_and_saddles_in_r²SCAN+rVV10": {"lowest site": {"place": "a long bridge (the lattice's own site)", "nearest_neighbours_A": "1 Ta at 2.48, 1 Ga at 2.51, 2 Ta at 2.58", "height_over_the_clean_slab's_outermost_atom_A": 1.38, "most_displaced_atom_of_the_slab": "Ta, by 0.43 Å", "adatom's_Bader_charge_e": -0.59, "adatom's_Hirshfeld_moment_muB": 0.0, "change_in_the_work_function_eV": -0.19, "atoms_around_the_adatom_A": "W 0.00 0.00 0.00; Ta -1.14 -1.61 -1.50; Ga 1.17 1.65 -1.48; Ta -1.71 1.34 -1.40; Ta 1.83 -1.16 -1.40; Ta 0.03 0.04 -3.60"}, "saddle of the hop": {"energy_over_the_lowest_site_eV": 1.548, "nearest_neighbours_A": "1 Ga at 2.41, 1 Ta at 2.43, 1 Ta at 2.76, 1 Ta at 2.84", "height_over_the_clean_slab's_outermost_atom_A": 1.16, "most_displaced_atom_of_the_slab": "Ga, by 1.01 Å, with its neighbours 1 Ta at 2.61, 1 Ta at 2.65, 1 Ta at 2.74, 1 Ta at 2.79, 1 Ta at 2.99, 1 Ta at 3.03 Å", "adatom's_Bader_charge_e": -0.5, "adatom's_Hirshfeld_moment_muB": 0.0, "change_in_the_work_function_eV": -0.08, "adatom's_rough_share_of_the_motion_along_the_path": 0.53, "atoms_around_the_adatom_A": "W 0.00 0.00 0.00; Ga 1.98 0.04 -1.37; Ta -2.04 0.05 -1.33; Ta -0.34 -2.50 -1.12; Ta 0.69 2.50 -1.18; Ta -0.38 1.33 -3.40; Ta 0.56 -1.34 -3.45; Ta -2.15 2.88 -1.20; Ta 2.42 -2.68 -1.21"}, "saddle of the exchange": {"energy_over_the_lowest_site_eV": 1.114, "nearest_neighbours_A": "1 Ga at 2.50, 2 Ta at 2.51, 1 Ta at 2.54", "height_over_the_clean_slab's_outermost_atom_A": 0.96, "most_displaced_atom_of_the_slab": "Ga, by 1.38 Å, with its neighbours 1 W at 2.50, 1 Ta at 2.57, 2 Ta at 2.67, 1 Ta at 3.04 Å", "adatom's_Bader_charge_e": -0.7, "adatom's_Hirshfeld_moment_muB": 0.34, "cell's_moment_muB": 0.72, "change_in_the_work_function_eV": 0.02, "adatom's_rough_share_of_the_motion_along_the_path": 0.57, "atoms_around_the_adatom_A": "W 0.00 0.00 0.00; Ga 1.44 2.04 -0.18; Ta 1.67 -1.55 -1.05; Ta -2.02 1.05 -1.05; Ta -1.35 -1.92 -0.98; Ta -0.18 -0.25 -3.07; Ta 3.76 1.10 -1.10; Ta -0.22 3.91 -1.10"}, "end of the exchange": {"energy_over_the_lowest_site_eV": -1.518, "nearest_neighbours_A": "1 Ga at 2.57, 2 Ta at 2.71, 1 Ta at 2.72, 2 Ta at 2.74, 1 Ta at 2.76, 2 Ta at 3.24", "height_over_the_clean_slab's_outermost_atom_A": -0.08, "most_displaced_atom_of_the_slab": "Ga, by 2.50 Å, with its neighbours 1 W at 2.57, 1 Ta at 2.58, 2 Ta at 2.86 Å", "place": "in the place of the atom that it pushed out", "adatom's_Bader_charge_e": -0.88, "adatom's_Hirshfeld_moment_muB": 0.0, "change_in_the_work_function_eV": 0.09, "atoms_around_the_adatom_A": "W 0.00 0.00 0.00; Ga 1.01 1.44 1.88; Ta -2.71 -0.02 0.00; Ta 0.89 -2.56 0.00; Ta -0.93 -1.32 -2.19; Ta 2.74 0.05 0.06; Ta -0.87 2.60 0.06; Ta 0.98 1.39 -2.17; Ta 1.93 -1.32 -2.23; Ta -1.89 1.38 -2.23; Ta -1.95 -2.76 0.06; Ta 2.05 2.89 0.01"}, "other site 1": {"energy_over_the_lowest_site_eV": 0.765, "nearest_neighbours_A": "1 Ta at 2.44, 1 Ta at 2.50, 1 Ga at 2.62, 1 Ta at 2.71", "height_over_the_clean_slab's_outermost_atom_A": 1.11, "most_displaced_atom_of_the_slab": "Ga, by 1.33 Å, with its neighbours 1 Ta at 2.61, 2 Ta at 2.65, 1 Ta at 2.88, 1 Ta at 3.00, 1 Ta at 3.03 Å", "adatom's_Bader_charge_e": -0.69, "adatom's_Hirshfeld_moment_muB": 0.0, "change_in_the_work_function_eV": -0.06, "atoms_around_the_adatom_A": "W 0.00 0.00 0.00; Ta -1.89 -1.05 -1.13; Ta 1.34 1.80 -1.09; Ga 2.12 -1.01 -1.16; Ta -1.62 1.85 -1.14; Ta 0.15 0.16 -3.08; Ta 0.22 -3.17 -1.23"}}, "clean_surface": {"work_function_eV": {"r²SCAN+rVV10": 4.5, "PBEsol": 4.47, "RPBE": 4.24}, "top_layer's_d_band_centre_from_the_Fermi_level_eV": {"r²SCAN+rVV10": {"Ta": 1.15}}}, "free_atom": {"moment_muB": {"r²SCAN+rVV10": 6.0, "PBEsol": 6.0, "RPBE": 6.0}, "note": "Each is that method's lowest state, while the real atom has 4 unpaired electrons (by ASE's table)."}, "run_times": ["r²SCAN+rVV10 relaxation of a bulk metal in the DFT code (1 atoms): 12 s on 8 vCPUs (AMD EPYC).", "r²SCAN+rVV10 relaxation of a clean slab (64 atoms): 879 s on 16 vCPUs (AMD EPYC).", "search for sites and paths on the learned potential PET-MAD-S v1.6.0 (65 atoms): 1,532 s on 8 vCPUs (AMD EPYC).", "r²SCAN+rVV10 single points that steer the search in the DFT code, 13 runs (65 atoms): 15 to 47 s each on one H100.", "search for sites and paths on the learned potential PET-OMAD-S v1.0.0, corrected to the DFT points so far (65 atoms): 527 s on 16 vCPUs (AMD EPYC).", "search for sites and paths on the learned potential PET-OMAD-S v1.0.0, corrected to the DFT points so far, 3 runs (65 atoms): 269 to 792 s each on 8 vCPUs (AMD EPYC).", "r²SCAN+rVV10 points that settle a minimum, and its search for lower states, in the DFT code, 3 runs (65 atoms): 67 to 81 s each on one H100.", "r²SCAN+rVV10 points that settle a saddle, and its search for lower states, in the DFT code, 3 runs (65 atoms): 91 to 98 s each on one H100.", "r²SCAN+rVV10 single point of a clean slab, with the search for lower states, in the DFT code (64 atoms): 937 s on 16 vCPUs (AMD EPYC).", "r²SCAN+rVV10 states of a free atom in the DFT code (1 atoms): 31 s on 8 vCPUs (AMD EPYC).", "r²SCAN+rVV10 single points for the adatom's vibrations in the DFT code, 2 runs (65 atoms): 30 s each on one H100.", "PBEsol relaxation of a bulk metal in the DFT code (1 atoms): 8 s on 8 vCPUs (AMD EPYC).", "PBEsol relaxation of a clean slab, 2 runs (64 atoms): 69 to 1,706 s each on 16 vCPUs (Intel Xeon).", "PBEsol single point of a clean slab, with the search for lower states, in the DFT code (64 atoms): 1,041 s on 16 vCPUs (Intel Xeon).", "PBEsol states of a free atom in the DFT code (1 atoms): 13 s on 8 vCPUs (AMD EPYC).", "PBEsol points that settle a minimum, and its search for lower states, in the DFT code (65 atoms): 42 s on one H100.", "PBEsol points that settle a saddle, and its search for lower states, in the DFT code, 3 runs (65 atoms): 53 to 81 s each on one H100.", "RPBE relaxation of a bulk metal in the DFT code (1 atoms): 9 s on 8 vCPUs (AMD EPYC).", "RPBE relaxation of a clean slab, 2 runs (64 atoms): 122 to 1,297 s each on 16 vCPUs (Intel Xeon).", "RPBE single point of a clean slab, with the search for lower states, in the DFT code (64 atoms): 861 s on 16 vCPUs (Intel Xeon 6975P-C).", "RPBE states of a free atom in the DFT code (1 atoms): 13 s on 8 vCPUs (AMD EPYC).", "RPBE points that settle a minimum, and its search for lower states, in the DFT code (65 atoms): 49 s on one H100.", "RPBE points that settle a saddle, and its search for lower states, in the DFT code, 3 runs (65 atoms): 59 to 71 s each on one H100."]}